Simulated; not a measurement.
{"material": "amorphous Ga₂Sn₂O₇ on monolayer WSe₂", "family": "amorphous insulators on monolayer channels", "design": {"channel": "WSe2", "host": "Ga", "guest": "Sn", "share": 0.5, "nitrogen": 0}, "what": "one periodic stack of amorphous Ga₂Sn₂O₇ and monolayer WSe₂, with two interfaces", "formula": "Ga24Sn24W12H8O88Se24", "method": "A stack is periodic, with one perfect trigonal prismatic sheet of 12 formula units between the two faces of a film of the insulator. The film was melted and quenched alone by the learned potential PET-MAD, with every mass set to 25 u, and four hydrogens on each face, which extra anions balance (two H₂O in an oxide). Restraints kept it within 21 Å, the anions apart, and each hydrogen on an anion near its face. That potential, with D3's dispersion, laid the sheet on the film and set the stack's height. Then r²SCAN+rVV10 relaxed its atoms for up to about eight steps at Γ, and r²SCAN at one other k-point lined up the sheet and the film's middle by the potentials at their atoms. The insulator's edges are medians over 6 cells of the glass alone, which PET-MAD quenched and r²SCAN relaxed. They are from PBE0 with 1/ε∞ of exact exchange, in one snapshot of PET-MAD's zero-point and 300 K vibrations. The sheet is cut from the 2H crystal, as r²SCAN+rVV10 relaxes that. Its edges are the free sheet's in HSE06, each moved as spin–orbit coupling moves r²SCAN's. The code is our DFT code, but for the crystal, the spin–orbit shifts and the glass's ε∞, which are VASP's.", "check_against_measurements": {"summary": "This method failed its check, against 20 barriers for holes by photoemission on MoS₂ and WS₂ of one or more layers. A change of insulator was 1.31 eV off (root mean square), where 0.5 was allowed and predicting no change gives 1.28. The values were 1.0 eV off, and the worst, one each of TiO₂ and ZnO, 2.5 eV. Three changes of channel on silica were 0.95 eV off, against 0.57. Six conduction edges by internal photoemission were from 0.4 eV too low to 1.4 eV too high. These figures are from before hydrogen was tethered to the anions in the melt. The channel's gap, which the barrier for electrons subtracts, is unchecked, as are the density, the permittivity and the bonds.", "properties": {}}, "caveats": ["The barriers rest on the dipoles of the film's faces, which the potential and the assumed amount of hydrogen set, and the standard errors leave that out. The potential feels no long-range field, and nothing keeps a film unpolarised. So a stack's barriers are for the film's middle, between faces whose own can differ by 2 eV. An insulator that is grown on a sheet may meet it quite differently, and its screening of the sheet's gap isn't included.", "A stack has a gap if r²SCAN gives it over 0.3 eV at its one k-point. The others are averaged in, and the mean is unsound if they are the majority.", "By our own rule, a cell is partly crystallised if its cations' strongest Bragg peak is over half a perfect crystal's. Glassy ones have 0.15 to 0.4 of it, and some lie between.", "The hybrid's gaps of these glasses can miss those of real films by about 2 eV either way. Silica's is 9.9 eV against a measured 8.9 (Afanas'ev and Stesmans, 2000).", "The quick quench leaves defects in some films, such as molecules of water, or silicon with under four anions."], "this_stack": {"electron_barrier_ev": -1.542, "hole_barrier_ev": 3.158, "r2scan_gap_at_one_k_point_ev": 0.099}, "mean_of_all_stacks": {"electron_barrier_ev": -1.832, "hole_barrier_ev": 3.447, "percent_with_a_gap": 56.25}, "partly_crystallised": false, "strongest_bragg_peak_of_the_cations": 0.154, "closest_pair_across_without_hydrogen": {"atoms": "Se–O", "angstrom": 2.68}, "hydrogens_on_no_anion": 0, "oxygens_with_two_or_more_hydrogens": 0, "quench_ps": 15.3, "structure_from_learned_potential": {"lattice_angstrom": [[11.424, 0.0, 0.0], [-5.712, 9.894, 0.0], [0.0, 0.0, 25.348]], "sites_fractional": [["W", 0.1843, 0.6741, 0.0731], ["Se", 0.8527, 0.3411, 0.0076], ["Se", 0.8516, 0.3398, 0.1389], ["W", 0.3518, 0.0073, 0.0723], ["Se", 0.0181, 0.6731, 0.0077], ["Se", 0.0185, 0.6735, 0.1394], ["W", 0.186, 0.173, 0.072], ["Se", 0.8525, 0.8396, 0.0069], ["Se", 0.8519, 0.8407, 0.1385], ["W", 0.3541, 0.5063, 0.0729], ["Se", 0.0183, 0.1739, 0.007], ["Se", 0.018, 0.1717, 0.1373], ["W", 0.52, 0.8407, 0.0729], ["Se", 0.186, 0.507, 0.0087], ["Se", 0.1858, 0.5067, 0.138], ["W", 0.5208, 0.3403, 0.071], ["Se", 0.1846, 0.0057, 0.0066], ["Se", 0.1857, 0.0077, 0.1382], ["W", 0.6859, 0.6736, 0.0729], ["Se", 0.3523, 0.3403, 0.0061], ["Se", 0.3555, 0.3392, 0.1362], ["W", 0.851, 0.006, 0.0722], ["Se", 0.5192, 0.6734, 0.0072], ["Se", 0.5192, 0.6736, 0.1387], ["W", 0.6853, 0.1735, 0.0724], ["Se", 0.3518, 0.8393, 0.0075], ["Se", 0.3524, 0.8414, 0.1378], ["W", 0.8518, 0.5071, 0.0734], ["Se", 0.5185, 0.1719, 0.006], ["Se", 0.5186, 0.1742, 0.1377], ["W", 0.0185, 0.8397, 0.0731], ["Se", 0.6879, 0.5087, 0.0064], ["Se", 0.6843, 0.5059, 0.1385], ["W", 0.0176, 0.3391, 0.0734], ["Se", 0.685, 0.0065, 0.0067], ["Se", 0.6861, 0.0076, 0.1382], ["O", 0.2376, 0.7154, 0.7967], ["O", 0.8777, 0.7836, 0.5135], ["O", 0.92, 0.8467, 0.3409], ["O", 0.1216, 0.4971, 0.503], ["O", 0.5084, 0.2986, 0.2843], ["O", 0.6404, 0.0424, 0.7482], ["O", 0.1661, 0.1811, 0.8906], ["O", 0.623, 0.7276, 0.3494], ["Ga", 0.5509, 0.2002, 0.5014], ["O", 0.8348, 0.9737, 0.5367], ["Ga", 0.9599, 0.9514, 0.6863], ["Sn", 0.1515, 0.6365, 0.5611], ["Sn", 0.9506, 0.6936, 0.4593], ["Sn", 0.2614, 0.2831, 0.4009], ["O", 0.9218, 0.1749, 0.4612], ["O", 0.032, 0.3807, 0.8946], ["O", 0.1045, 0.7075, 0.3005], ["Sn", 0.6321, 0.8977, 0.695], ["O", 0.4933, 0.855, 0.3347], ["Sn", 0.5028, 0.6732, 0.5908], ["O", 0.5925, 0.5993, 0.5427], ["O", 0.9218, 0.2541, 0.7025], ["Sn", 0.8318, 0.4751, 0.7821], ["O", 0.5577, 0.057, 0.5452], ["O", 0.0943, 0.4056, 0.2957], ["Ga", 0.0029, 0.0117, 0.3136], ["Sn", 0.5518, 0.1563, 0.7301], ["Sn", 0.1774, 0.183, 0.589], ["Ga", 0.712, 0.7892, 0.5109], ["O", 0.3315, 0.3437, 0.5575], ["O", 0.6572, 0.8766, 0.2489], ["Sn", 0.7748, 0.1999, 0.4211], ["Ga", 0.257, 0.4327, 0.274], ["O", 0.07, 0.8998, 0.4444], ["O", 0.0528, 0.2474, 0.5575], ["Ga", 0.507, 0.406, 0.5437], ["O", 0.2183, 0.4208, 0.4318], ["O", 0.2977, 0.3182, 0.318], ["O", 0.1865, 0.8267, 0.5977], ["O", 0.0677, 0.1547, 0.3658], ["O", 0.952, 0.6133, 0.8351], ["Ga", 0.7669, 0.6949, 0.3537], ["Ga", 0.2745, 0.4562, 0.7649], ["O", 0.1931, 0.3036, 0.6568], ["O", 0.5602, 0.2826, 0.5707], ["O", 0.179, 0.6699, 0.9084], ["O", 0.308, 0.6229, 0.5934], ["O", 0.1594, 0.2691, 0.7705], ["O", 0.828, 0.8021, 0.8435], ["O", 0.5665, 0.817, 0.5369], ["Sn", 0.324, 0.1441, 0.302], ["Ga", 0.6937, 0.3623, 0.3093], ["O", 0.7259, 0.2879, 0.4764], ["O", 0.821, 0.9522, 0.7282], ["Ga", 0.6252, 0.4146, 0.4184], ["O", 0.8635, 0.4395, 0.2862], ["O", 0.0341, 0.6032, 0.4183], ["O", 0.753, 0.0557, 0.361], ["O", 0.5976, 0.7224, 0.7539], ["O", 0.2352, 0.4734, 0.8335], ["O", 0.4269, 0.5226, 0.6438], ["O", 0.2983, 0.1261, 0.3817], ["O", 0.3735, 0.1368, 0.7535], ["Sn", 0.5637, 0.5772, 0.7008], ["O", 0.6164, 0.0106, 0.4442], ["Ga", 0.2093, 0.96, 0.7641], ["O", 0.9639, 0.4065, 0.7964], ["O", 0.3744, 0.9963, 0.2887], ["O", 0.6882, 0.2854, 0.6763], ["O", 0.1102, 0.0298, 0.7302], ["O", 0.3947, 0.0419, 0.4769], ["Ga", 0.8705, 0.6647, 0.6855], ["O", 0.3433, 0.7107, 0.2583], ["O", 0.2302, 0.6069, 0.3597], ["Sn", 0.294, 0.7975, 0.3252], ["O", 0.6795, 0.5158, 0.7808], ["O", 0.6632, 0.3006, 0.3781], ["O", 0.523, 0.3441, 0.4782], ["O", 0.1577, 0.1841, 0.4686], ["O", 0.997, 0.6629, 0.5364], ["O", 0.7005, 0.2723, 0.7847], ["O", 0.698, 0.5434, 0.6698], ["Ga", 0.73, 0.0313, 0.2869], ["O", 0.0748, 0.5036, 0.6258], ["Sn", 0.0231, 0.5254, 0.334], ["Sn", 0.1145, 0.5634, 0.8426], ["O", 0.2668, 0.7582, 0.5015], ["O", 0.4078, 0.4174, 0.7403], ["Ga", 0.4986, 0.4528, 0.3167], ["O", 0.9862, 0.07, 0.6338], ["Ga", 0.9897, 0.2429, 0.332], ["Ga", 0.2873, 0.7314, 0.7291], ["Sn", 0.868, 0.1134, 0.5893], ["Ga", 0.0221, 0.8289, 0.5702], ["O", 0.4423, 0.5533, 0.276], ["Sn", 0.0908, 0.2673, 0.8465], ["Sn", 0.6174, 0.8676, 0.3966], ["O", 0.9038, 0.7677, 0.7471], ["O", 0.4357, 0.8036, 0.6883], ["O", 0.6462, 0.7611, 0.6481], ["Sn", 0.6191, 0.1652, 0.6095], ["Sn", 0.8353, 0.1959, 0.7714], ["O", 0.7674, 0.8623, 0.4427], ["Ga", 0.2794, 0.9551, 0.6475], ["O", 0.4445, 0.7463, 0.4419], ["Sn", 0.2315, 0.6192, 0.4382], ["O", 0.2825, 0.8522, 0.3986], ["O", 0.1466, 0.0517, 0.2697], ["Sn", 0.2588, 0.221, 0.7124], ["O", 0.7722, 0.601, 0.4186], ["O", 0.6592, 0.1469, 0.2727], ["O", 0.6965, 0.0343, 0.6347], ["O", 0.0973, 0.0074, 0.5468], ["O", 0.4653, 0.0552, 0.6612], ["O", 0.2652, 0.1146, 0.6445], ["Ga", 0.2571, 0.9814, 0.4277], ["Ga", 0.2373, 0.4831, 0.6457], ["O", 0.235, 0.5458, 0.7147], ["Ga", 0.7744, 0.8112, 0.7783], ["Ga", 0.5223, 0.7417, 0.2865], ["Sn", 0.9751, 0.0087, 0.4769], ["Ga", 0.089, 0.3183, 0.4862], ["O", 0.9188, 0.1057, 0.2803], ["Sn", 0.4627, 0.9008, 0.4937], ["O", 0.9326, 0.3348, 0.3752], ["Sn", 0.8984, 0.3837, 0.6604], ["O", 0.9203, 0.5387, 0.709], ["O", 0.8264, 0.2718, 0.5929], ["O", 0.143, 0.917, 0.8294], ["Ga", 0.9702, 0.7833, 0.8246], ["O", 0.2248, 0.8569, 0.7115], ["O", 0.2061, 0.3229, 0.2162], ["O", 0.954, 0.8114, 0.6415], ["O", 0.6857, 0.5334, 0.3161], ["O", 0.4737, 0.4196, 0.3894], ["O", 0.9004, 0.1327, 0.8288], ["H", 0.6731, 0.1736, 0.2361], ["H", 0.1556, 0.2311, 0.2295], ["H", 0.4736, 0.0392, 0.2853], ["H", 0.3471, 0.7558, 0.2256], ["H", 0.6608, 0.5351, 0.8159], ["H", 0.1561, 0.1011, 0.8729], ["H", 0.0853, 0.4117, 0.9267], ["H", 0.2261, 0.763, 0.8971]]}, "structure_after_r2scan": {"lattice_angstrom": [[11.424, 0.0, 0.0], [-5.712, 9.894, 0.0], [0.0, 0.0, 25.348]], "sites_fractional": [["W", 0.2061, 0.679, 0.0733], ["Se", 0.8742, 0.347, 0.0077], ["Se", 0.8736, 0.3448, 0.1397], ["W", 0.3737, 0.013, 0.0727], ["Se", 0.0399, 0.6794, 0.0079], ["Se", 0.041, 0.6797, 0.1402], ["W", 0.2078, 0.1794, 0.0724], ["Se", 0.8744, 0.8446, 0.0069], ["Se", 0.8737, 0.8465, 0.1392], ["W", 0.3754, 0.5117, 0.073], ["Se", 0.0403, 0.1794, 0.0067], ["Se", 0.0384, 0.1759, 0.1377], ["W", 0.5417, 0.8463, 0.0729], ["Se", 0.2078, 0.5123, 0.0081], ["Se", 0.2079, 0.512, 0.1389], ["W", 0.5428, 0.3467, 0.0716], ["Se", 0.2066, 0.0117, 0.0068], ["Se", 0.2082, 0.014, 0.1391], ["W", 0.7075, 0.6793, 0.0732], ["Se", 0.3746, 0.346, 0.0061], ["Se", 0.3775, 0.3451, 0.1376], ["W", 0.8727, 0.0111, 0.072], ["Se", 0.5413, 0.6793, 0.0071], ["Se", 0.5409, 0.6795, 0.1392], ["W", 0.7077, 0.1789, 0.0726], ["Se", 0.3732, 0.8451, 0.0074], ["Se", 0.3746, 0.8469, 0.1382], ["W", 0.8745, 0.513, 0.074], ["Se", 0.541, 0.1784, 0.0064], ["Se", 0.5412, 0.1801, 0.1382], ["W", 0.0409, 0.846, 0.0736], ["Se", 0.7101, 0.5144, 0.0069], ["Se", 0.7066, 0.512, 0.1392], ["W", 0.0402, 0.3448, 0.0735], ["Se", 0.7067, 0.0121, 0.0062], ["Se", 0.7083, 0.013, 0.1386], ["O", 0.2283, 0.7127, 0.7957], ["O", 0.87, 0.7795, 0.5145], ["O", 0.9153, 0.8469, 0.3407], ["O", 0.1162, 0.4965, 0.5036], ["O", 0.5019, 0.2972, 0.2856], ["O", 0.6396, 0.0439, 0.7482], ["O", 0.1696, 0.181, 0.8882], ["O", 0.6192, 0.7291, 0.3491], ["Ga", 0.5469, 0.1992, 0.5013], ["O", 0.8298, 0.9732, 0.5359], ["Ga", 0.9544, 0.9525, 0.6848], ["Sn", 0.1456, 0.636, 0.5613], ["Sn", 0.9451, 0.6937, 0.4597], ["Sn", 0.255, 0.2833, 0.4008], ["O", 0.9167, 0.1739, 0.4606], ["O", 0.0305, 0.3785, 0.8941], ["O", 0.0965, 0.708, 0.3025], ["Sn", 0.629, 0.8964, 0.6954], ["O", 0.4858, 0.8541, 0.3356], ["Sn", 0.4972, 0.6718, 0.5901], ["O", 0.5877, 0.5983, 0.5425], ["O", 0.9182, 0.2546, 0.7029], ["Sn", 0.8285, 0.4804, 0.7826], ["O", 0.5496, 0.0525, 0.5458], ["O", 0.0895, 0.4058, 0.2953], ["Ga", 0.9953, 0.0115, 0.3126], ["Sn", 0.5474, 0.1546, 0.7302], ["Sn", 0.1731, 0.1829, 0.5878], ["Ga", 0.7073, 0.7884, 0.5107], ["O", 0.3283, 0.3435, 0.5569], ["O", 0.6481, 0.8795, 0.2493], ["Sn", 0.7686, 0.1992, 0.4208], ["Ga", 0.252, 0.4326, 0.2731], ["O", 0.0637, 0.8997, 0.4447], ["O", 0.0477, 0.2467, 0.5568], ["Ga", 0.5043, 0.4056, 0.5436], ["O", 0.2114, 0.4207, 0.4314], ["O", 0.2915, 0.3181, 0.3189], ["O", 0.1803, 0.8254, 0.5974], ["O", 0.0607, 0.153, 0.3662], ["O", 0.9478, 0.6125, 0.8373], ["Ga", 0.762, 0.695, 0.3535], ["Ga", 0.2721, 0.4547, 0.7637], ["O", 0.1888, 0.3025, 0.6559], ["O", 0.5539, 0.2797, 0.5711], ["O", 0.1825, 0.6661, 0.9085], ["O", 0.3029, 0.6228, 0.5933], ["O", 0.1565, 0.2675, 0.7694], ["O", 0.8313, 0.8136, 0.8441], ["O", 0.5612, 0.8154, 0.5362], ["Sn", 0.3166, 0.1443, 0.3021], ["Ga", 0.6859, 0.3556, 0.3098], ["O", 0.7239, 0.2818, 0.4791], ["O", 0.8158, 0.9442, 0.7276], ["Ga", 0.6196, 0.4177, 0.4173], ["O", 0.8571, 0.44, 0.2878], ["O", 0.0284, 0.6028, 0.4194], ["O", 0.7461, 0.0562, 0.3611], ["O", 0.5927, 0.7201, 0.7529], ["O", 0.2311, 0.4713, 0.8318], ["O", 0.4219, 0.5214, 0.6432], ["O", 0.2922, 0.126, 0.382], ["O", 0.3676, 0.135, 0.7529], ["Sn", 0.5605, 0.5764, 0.6994], ["O", 0.6102, 0.0089, 0.4441], ["Ga", 0.2032, 0.9569, 0.7636], ["O", 0.9597, 0.4093, 0.796], ["O", 0.3664, 0.9959, 0.2905], ["O", 0.683, 0.2838, 0.6761], ["O", 0.1033, 0.0253, 0.7291], ["O", 0.3891, 0.0424, 0.4771], ["Ga", 0.8672, 0.6638, 0.6848], ["O", 0.3347, 0.7106, 0.2593], ["O", 0.224, 0.6066, 0.3602], ["Sn", 0.2868, 0.7973, 0.3258], ["O", 0.6716, 0.5142, 0.7812], ["O", 0.6579, 0.2994, 0.3798], ["O", 0.5243, 0.3463, 0.4783], ["O", 0.1531, 0.1847, 0.4687], ["O", 0.991, 0.6611, 0.5366], ["O", 0.6964, 0.2756, 0.7846], ["O", 0.6949, 0.5446, 0.6671], ["Ga", 0.7235, 0.0343, 0.2868], ["O", 0.069, 0.5018, 0.6256], ["Sn", 0.0176, 0.5244, 0.3343], ["Sn", 0.1109, 0.5617, 0.8432], ["O", 0.2615, 0.7579, 0.5019], ["O", 0.406, 0.4152, 0.7393], ["Ga", 0.4924, 0.4528, 0.317], ["O", 0.9808, 0.0711, 0.6329], ["Ga", 0.9856, 0.2438, 0.3318], ["Ga", 0.2816, 0.7297, 0.7287], ["Sn", 0.8623, 0.1126, 0.5883], ["Ga", 0.0154, 0.8281, 0.5699], ["O", 0.4367, 0.5546, 0.2771], ["Sn", 0.0899, 0.2659, 0.8464], ["Sn", 0.611, 0.8667, 0.3964], ["O", 0.8927, 0.7516, 0.7498], ["O", 0.4325, 0.8045, 0.6894], ["O", 0.6402, 0.7605, 0.6471], ["Sn", 0.6132, 0.1625, 0.6096], ["Sn", 0.8323, 0.2008, 0.7722], ["O", 0.7626, 0.8623, 0.4424], ["Ga", 0.2744, 0.9541, 0.647], ["O", 0.438, 0.7442, 0.4421], ["Sn", 0.2254, 0.6188, 0.4385], ["O", 0.2768, 0.8523, 0.3996], ["O", 0.1404, 0.0529, 0.2692], ["Sn", 0.2525, 0.2177, 0.7117], ["O", 0.7676, 0.6026, 0.4189], ["O", 0.6534, 0.1522, 0.2747], ["O", 0.6921, 0.0323, 0.6347], ["O", 0.0917, 0.0067, 0.5463], ["O", 0.4599, 0.0539, 0.6612], ["O", 0.2599, 0.1134, 0.6436], ["Ga", 0.2514, 0.9821, 0.428], ["Ga", 0.2322, 0.482, 0.645], ["O", 0.2325, 0.5452, 0.7139], ["Ga", 0.7679, 0.8035, 0.7791], ["Ga", 0.5145, 0.7424, 0.2863], ["Sn", 0.9687, 0.0104, 0.4752], ["Ga", 0.0829, 0.3184, 0.4858], ["O", 0.9118, 0.1058, 0.2805], ["Sn", 0.4566, 0.8998, 0.4932], ["O", 0.9279, 0.3343, 0.3756], ["Sn", 0.8925, 0.3818, 0.6601], ["O", 0.9137, 0.536, 0.7086], ["O", 0.8204, 0.2699, 0.5926], ["O", 0.1401, 0.9173, 0.8292], ["Ga", 0.9669, 0.7831, 0.8274], ["O", 0.2194, 0.855, 0.7107], ["O", 0.2126, 0.3218, 0.2168], ["O", 0.9491, 0.8118, 0.6416], ["O", 0.6791, 0.5298, 0.3188], ["O", 0.4664, 0.4205, 0.3904], ["O", 0.8993, 0.1351, 0.8278], ["H", 0.6512, 0.1679, 0.2373], ["H", 0.1615, 0.2296, 0.2299], ["H", 0.4656, 0.0387, 0.2882], ["H", 0.3361, 0.7529, 0.2261], ["H", 0.5928, 0.4442, 0.7991], ["H", 0.1532, 0.0969, 0.8719], ["H", 0.0798, 0.4067, 0.9273], ["H", 0.2328, 0.7602, 0.8982]]}, "definitions": "The barrier for holes is the channel's valence edge less the insulator's, and that for electrons is the insulator's conduction edge less the channel's. By our own rule, the glass's valence edge passes over one filled level for every 20 anions, which in oxides usually puts it 0.2 to 0.7 eV under the highest, and with nitrogen can put it further. Its conduction edge passes over up to as many empty levels that are spread over fewer than ten atoms.", "run_times": ["r²SCAN and HSE06 on the channel in our DFT code, 2 runs (3 to 12 atoms): 24 to 45 s each on 16 vCPUs (AMD EPYC, Intel Xeon).", "melt, quench and vibrations of the glass with PET-MAD, 6 runs (121 atoms): 1,995 to 3,324 s each on 4 vCPUs (AMD EPYC).", "r²SCAN relaxation of the glass in our DFT code, 6 runs (121 atoms): 168 to 764 s each on 16 vCPUs (AMD EPYC, Intel Xeon).", "levels of the glass in our DFT code, once with HSE06 and twice with dielectric-dependent PBE0, 6 runs (121 atoms): 390 to 684 s each on 16 vCPUs (AMD EPYC, Intel Xeon).", "melt and quench of the film with PET-MAD, 16 runs (144 atoms): 1,866 to 4,532 s each on 4 vCPUs (AMD EPYC).", "relaxation of the sheet on the film with PET-MAD and D3, 16 runs (180 atoms): 443 to 1,261 s each on 4 vCPUs (AMD EPYC).", "r²SCAN+rVV10 relaxation of the stack in our DFT code, 16 runs (180 atoms): 93 to 167 s each on 16 vCPUs (AMD EPYC, Intel Xeon)."]}